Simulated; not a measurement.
{"formula": "Ca", "space_group": "Fm-3m", "property": "the elastic constants, and the bulk, shear and Young's moduli", "method": {"name": "small strains, starting from the crystal as relaxed in MS2", "program": "VASP 6.6.1", "run_in": "MS2", "as_run": ["VASP strained the relaxed crystal, in MS2."], "in_general": "The cell is strained slightly along each independent direction, its atoms are relaxed, and the elastic constants are read from the stresses, in the ground state's own method and magnetic order. The moduli are Hill's means for a dense polycrystal at 0 K. They say how a perfect crystal gives at first, and nothing of when it yields or breaks. Our DFT code, VASP or ABINIT gives the forces and stresses, and our own scripts fit the constants to them. Outside our DFT code they also relax the atoms, and they correct VASP's stress for its cutoff.", "caveats": ["In our tests on magnetic metals, MS2's runs in VASP on one structure settled in states up to 0.17 eV per atom apart."]}, "notes": ["VASP strained the relaxed crystal, in MS2."], "caution": "Some of these results are doubtful; see the notes after them.", "structure": {"cell": {"a": 5.529}, "sites": [["Ca", "4a", 0, 0, 0]], "relaxed_in": "MS2", "starting_structure": "a measured one from the Crystallography Open Database"}, "values": {"bulk_modulus_in_GPa": 18, "shear_modulus_in_GPa": 10, "Young's_modulus_in_GPa": 26}, "notes_on_the_results": {"notes": ["Elastic constants in GPa (atoms relaxed under strains of about 2%): C₁₁ = 23.7, C₁₂ = 15.9, C₄₄ = 19.0.", "A polycrystal, by Hill's mean: bulk modulus 18.5 GPa, shear modulus 10.2 GPa, Young's modulus 25.9 GPa, Poisson's ratio 0.27. The crystal is so anisotropic that the mean is only a rough guide, since Reuss's and Voigt's bounds put the shear modulus between 7.5 and 13.0 GPa."]}, "run_times": {"this_calculation": ["The learned potential PET-OMat, finite-difference Hessian to precondition DFT's relaxation, 3 runs (1 atom): 1 s each on 4 vCPUs (AMD EPYC), summing to 3 s.", "VASP, MS2 relaxation in a fixed cell for the elastic constants, 3 runs (1 atom, 21×21×21 k-mesh, spin-polarised, 1 step): 40 s to 5.0 min each on 16 vCPUs (AMD EPYC), summing to 9.4 min.", "Together these used 2.5 vCPU-hours."]}}